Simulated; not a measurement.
{"formula": "FeGaTeO6", "space_group": "P-31c", "property": "lattice thermal conductivity", "of": {"temperature_K": 600}, "method": {"name": "the phonons' Boltzmann equation with three-phonon, four-phonon and isotope scattering but none by spins, and wave-like tunnelling between branches, on forces from r²SCAN+U", "program": "The DFT code, phono3py 4.13 and FourPhonon 1.3, with our own scripts for the force constants", "known_error": "In our test of r²SCAN near 300 K on 44 crystals that are bonded in three dimensions, it lay typically 13% above single crystals' measured values and 50% above polycrystals', and one in ten was off by a factor of 2. None of those was a metal or a magnet, or held hydrogen."}, "notes": ["The crystal is taken as perfectly ordered, and any mixing of its elements on one kind of site, as in a solid solution, would usually lower the conductivity, and greatly if their masses differ widely.", "The conductivity is a mean over directions, for the perfect lattice as it is at 0 K, whether or not that survives to this temperature.", "The force constants were fitted to the forces in 78 randomly displaced supercells, with Born charges found by perturbation theory with PBEsol+U, on the crystal as relaxed in that, with a U of 3.5 eV on Fe.", "The forces are those of the antiferromagnetic state that was calculated, at 0 K. Heat that the spins carry is left out, and so is their scattering of phonons. That scattering would lower the lattice's part, above all where the spins are disordered. In our test at 300 K, MnF₂, MnO and MnTe, and NiO and Fe₂O₃ with a U, came out at 0.7 to 1.4 times their measured conductivities, but Cr₂O₃ at 3.4 times.", "The strongest bonds set the cubic forces' share, which says little of a loosely held atom.", "The carriers' medians are weighted by the heat that each mode carries, and that of the free path needn't be the product of the other two. These medians follow whichever modes still carry the heat, so more scattering can raise them.", "Branches are counted from the lowest at each wavevector.", "The phonons' mesh has 405 wavevectors, and a listed mode's share of the heat is that of all its equivalent wavevectors together. The modes nearest Γ also stand for the longer waves that the mesh misses, so their shares, and those of the lowest frequencies, depend on the mesh.", "Tunnelling between branches is in the conductivity, and is left out of the shares of the heat and of the medians.", "The heat capacity and the diffusivity too are the vibrations' alone.", "Wavevectors q are in the reciprocal axes of the conventional cell.", "The values leave out spin–orbit coupling.", "The remaining notes are on the crystal's structure and ground state.", "In our tests on oxides, the gap in r²SCAN with a U missed measured ones by 0.5 eV on average, and was about as often too wide as too narrow.", "r²SCAN+U can choose the wrong magnetic order, or give one to a crystal that really has none."], "values": {"conductivity_W_per_m_K": 4.5, "conductivity_by_axis_W_per_m_K": {"a": 4.6, "b": 4.6, "c": 4.4}, "isotopically_pure_conductivity_W_per_m_K": 4.5, "conductivity_in_100_nm_grains_W_per_m_K": 3.6, "conductivity_by_axis_within_one_100_nm_grain_W_per_m_K": {"a": 3.7, "b": 3.7, "c": 3.4}, "frequency_below_which_heat_is_carried_in_100_nm_grains_cm-1": {"50%": 96, "90%": 292}, "percent_of_heat_by_the_lowest_three_branches_in_100_nm_grains": 60, "lattice_thermal_diffusivity_mm2_per_s": 1.3, "isochoric_heat_capacity_MJ_per_m3_K": 3.58, "heat_carriers": {"median_free_path_nm": 18, "median_speed_km_per_s": 3.6, "median_lifetime_ps": 4.3, "percent_of_heat_capacity_that_carries_half_the_heat": 0.76}, "frequency_below_which_heat_is_carried_cm-1": {"50%": 80, "90%": 263}, "percent_of_heat_by_frequency_cm-1": {"0 to 50": 23, "50 to 100": 39, "100 to 150": 17, "150 to 200": 7, "200 to 250": 3, "250 to 300": 4, "300 to 350": 2, "350 to 400": 2, "over 400": 3}, "percent_of_heat_by_branch": {"1": 26, "2": 17, "3": 24, "4": 4, "5": 6, "6": 1, "7 to 54": 22}, "modes_that_carry_the_most_heat": [{"branch": 3, "at": "q = (1/9, 0, 0)", "equivalent_wavevectors": 6, "frequency_cm-1": 64, "speed_km_per_s": 7.4, "lifetime_ps": 10, "percent_of_heat": 8.5}, {"branch": 1, "at": "q = (1/9, 0, 1/5)", "equivalent_wavevectors": 12, "frequency_cm-1": 43, "speed_km_per_s": 3.6, "lifetime_ps": 24, "percent_of_heat": 7.9}, {"branch": 3, "at": "q = (0, 0, 1/5)", "equivalent_wavevectors": 2, "frequency_cm-1": 48, "speed_km_per_s": 6.2, "lifetime_ps": 28, "percent_of_heat": 5.1}, {"branch": 3, "at": "q = (1/9, 0, 1/5)", "equivalent_wavevectors": 12, "frequency_cm-1": 80, "speed_km_per_s": 6.8, "lifetime_ps": 4.4, "percent_of_heat": 5.1}, {"branch": 2, "at": "q = (1/9, 0, 0)", "equivalent_wavevectors": 6, "frequency_cm-1": 35, "speed_km_per_s": 4.0, "lifetime_ps": 13, "percent_of_heat": 3.3}, {"branch": 2, "at": "q = (1/9, 0, 1/5)", "equivalent_wavevectors": 12, "frequency_cm-1": 46, "speed_km_per_s": 3.9, "lifetime_ps": 7.8, "percent_of_heat": 3.0}, {"branch": 1, "at": "q = (1/9, 0, 0)", "equivalent_wavevectors": 6, "frequency_cm-1": 34, "speed_km_per_s": 4.0, "lifetime_ps": 10, "percent_of_heat": 2.4}, {"branch": 1, "at": "q = (1/9, 0, 2/5)", "equivalent_wavevectors": 12, "frequency_cm-1": 65, "speed_km_per_s": 3.5, "lifetime_ps": 7.5, "percent_of_heat": 1.9}], "heat_capacity_weighted_anharmonic_linewidth_percent_of_frequency": 3.3, "cubic_forces_at_classical_thermal_displacements_percent_of_harmonic": 18, "four_phonon_percent_of_heat_carrying_phonons_scattering": 6, "tunnelling_percent_of_conductivity": 13}, "structure": {"cell": {"a": 5.005, "c": 8.782}, "sites": [["Fe", "2b", 0, 0, 0], ["Ga", "2c", "1/3", "2/3", 0.25], ["Te", "2d", "2/3", "1/3", 0.25], ["O", "12i", 0.0073, 0.3476, 0.6303]], "relaxed_in": "r²SCAN+U (U = 2.5 eV on Fe)", "starting_structure": "a calculated one from the Alexandria database"}, "ground_state": {"method": "r²SCAN+U", "program": "dft", "energy_above_hull_meV_per_atom": 71, "magnetic_order": "antiferromagnetic"}, "notes_on_the_results": {"notes": ["The conductivity would be 6% higher without four-phonon scattering, and 1% higher in the relaxation-time approximation.", "Our own correction for the longest sound waves, which phono3py's mesh samples poorly, gives 13% of the conductivity.", "The grains' walls are taken to scatter every phonon. The conductivity in grains includes 0.59 W/(m K) of tunnelling, which was calculated again with the walls' scattering added to the modes' widths. The values by axis within one grain include tunnelling.", "Tunnelling isn't calculated again for the mean values without four-phonon scattering and with one isotope of each element, but is held at 0.59 W/(m K).", "By the fitted force constants, the lowest optical mode at Γ is 116 cm⁻¹, moving the atoms mostly perpendicular to c, with 45% of its kinetic energy on Te, 29% on Ga and 26% on O; and the lowest mode of the waves that double the cell, at A, is 74 cm⁻¹, moving the atoms mostly perpendicular to c, with 38% of its kinetic energy on Te, 26% on O, 22% on Ga and 13% on Fe. A mode can be low because its atoms are heavy, so these shares needn't show which atom is held most loosely.", "A separate calculation of its harmonic spectrum, by frozen waves, found no imaginary mode at its own wavevectors."]}, "run_times": {"this_property": ["Drawing of randomly displaced supercells: 3 s on 4 vCPUs (AMD EPYC).", "r²SCAN+U single point, 82 runs (spin-polarised): from 11 s (54 atoms, 6 k-points) to 37 s (90 atoms, 2×2×2 k-mesh) on 16 vCPUs (AMD EPYC), summing to 29 min.", "PBEsol+U single point (18 atoms, 75 k-points, spin-polarised): 12 s on 4 vCPUs (AMD EPYC).", "PBEsol+U single point (18 atoms, 320 k-points, spin-polarised): 12 s on 16 vCPUs (AMD EPYC).", "PBEsol+U relaxation (18 atoms, 75 k-points, spin-polarised, 6 steps): 10 s on 16 vCPUs (AMD EPYC).", "PBEsol+U single point with band energies, 2 runs (18 atoms, 320 k-points, spin-polarised): 14 s (bands at 72 k-points) and 14 s (bands at 33 k-points) on 16 vCPUs (AMD EPYC).", "PBEsol+U DFPT permittivity and Born charges with their ground state (18 atoms, 75 k-points, further k-points of its own for the field's response, spin-polarised): 36 s on 16 vCPUs (AMD EPYC).", "phono3py and FourPhonon, phonon Boltzmann transport with three-phonon scattering and randomly sampled four-phonon processes, after a fit of force constants to given forces (18 atoms, 405 three-phonon q-points): 3.3 min on 16 vCPUs (Intel Xeon).", "Together these used 9.1 vCPU-hours."]}}